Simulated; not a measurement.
{"formula": "MgCo2B2", "space_group": "Fddd", "property": "orbital make-up of the electronic states", "method": {"name": "r²SCAN, with Löwdin's projections of the states", "program": "our DFT code", "known_error": "In our tests on 61 crystals, our DFT code and VASP agreed within 0.05 eV on a centre and 1 point on a share nine times in ten, but another choice of orbitals often changes a share by 10 to 60% of itself, and typically moves a centre by 0.1 eV, or by 0.3 for an early metal's d and 0.7 for a metal's p."}, "notes": ["Our DFT code projects the states on free atoms' orbitals, made orthogonal by Löwdin's method, and our own script averages over energy, so counts and shares are approximate.", "A shell's centre is the mean energy of the middle 80% of its filled states, over all its element's atoms, and its marks are the means around their 10% and 90% points. Its count includes its share of the bonds, so a formally empty shell has one too.", "Energies are from the Fermi level, and states are counted down to −12 eV, or −17 for B 2p. A shell may have gaps between its marks, so its centre is a mean and needn't be a level. Weight in a distant band can pull a mark far out, and the centre too.", "Densities of states are of both spins, and are converged to about 5%, except beside narrow peaks and in dips. Those at the Fermi level are averaged over about 0.1 eV, so beside a steep edge they take in its tail.", "The rest of the states lies in shells that aren't named, such as most elements' outer s, or in no orbital, as between the atoms. Most metals' empty p shells aren't projected on, so their neighbours' counts and shares take in part of that weight.", "The remaining notes are on the crystal's structure and ground state.", "r²SCAN puts the magnetic metals Cr, Fe and Co too low in energy beside many of their compounds, so one that has been made can seem unstable, most of all where that element is among its competing phases."], "caution": "The crystal's structure or ground state is in some doubt; see the notes after the results.", "structure": {"origin_choice": 2, "cell": {"a": 5.097, "b": 8.277, "c": 10.219}, "sites": [["Mg", "8a", 0.125, 0.125, 0.125], ["Co", "16g", 0.125, 0.125, 0.5034], ["B", "16f", 0.125, 0.4404, 0.125]], "relaxed_in": "r²SCAN", "starting_structure": "a guess, made by putting other elements into a structure that a learned potential had relaxed, and scaling its cell"}, "values": {"filled_shells": {"Co 3d": {"electrons_per_atom": 7.9, "centre_eV": -2.38, "lower_mark_eV": -4.8, "upper_mark_eV": -1.0}, "B 2p": {"electrons_per_atom": 2.7, "centre_eV": -3.82, "lower_mark_eV": -6.5, "upper_mark_eV": -1.6}}, "states_at_the_fermi_level_per_eV_per_atom": 0.086, "mean_states_per_eV_per_atom_in_ranges_from_the_fermi_level": {"−1.5 to 0 eV": 0.83, "−0.3 to 0 eV": 0.17, "0 to 0.3 eV": 0.19, "0 to 1.5 eV": 0.29}, "shares_at_the_fermi_level_percent": {"Co 3d": 59, "B 2p": 31, "the rest": 10}, "states_at_the_fermi_level_per_eV_per_atom_of_its_element": {"Co 3d": 0.13, "B 2p": 0.068}}, "ground_state": {"method": "r²SCAN", "program": "our DFT code", "energy_above_hull_meV_per_atom": 83, "magnetic_order": "none"}, "notes_on_the_results": {"notes": ["Within 1.5 eV of the Fermi level the density of states, per eV and atom and averaged over about 0.1 eV, is highest (1.98) at −1.30 eV. It stays above half of that from −1.58 to −0.88 eV, which reaches beyond those 1.5 eV. Within 1.5 eV of the Fermi level it is lowest (0.083) at −0.05 eV.", "The remaining notes are on the crystal's structure and ground state.", "Another structure of this formula, one from OQMD in space group I4/mmm, lies 69 meV per atom below the crystal."]}, "run_times": {"this_property": ["Our DFT code, r²SCAN single point with density of states (10 atoms, 9×9×9 k-mesh, 17×17×17 k-mesh for the density of states): 14 s on 16 vCPUs (AMD EPYC)."]}}